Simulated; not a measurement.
{"formula": "Sc5AuGa4", "space_group": "P4/mmm", "property": "plasma frequency and Fermi velocity", "method": {"name": "r²SCAN", "program": "The DFT code and BoltzTraP2 26.3.1", "known_error": "In our tests on 28 metals, its plasma frequencies missed the measured ones by 13% in the median and were mostly too high, most of all in the magnets Fe and FeSn, at 1.7 and 2.6 times the measured."}, "notes": ["BoltzTraP2 interpolated the bands from 720 irreducible k-points. The sums over the Fermi surface are at 300 K, without spin–orbit coupling. The plasma frequency is Drude's, unscreened. All electrons are taken to have one mean free path λ, which isn't calculated. Correlations that make electrons heavier are left out."], "structure": {"cell": {"a": 3.366, "c": 16.62}, "sites": [["Sc", "1a", 0, 0, 0], ["Sc", "2g", 0, 0, 0.1985], ["Sc", "2g", 0, 0, 0.3984], ["Au", "1d", 0.5, 0.5, 0.5], ["Ga", "2h", 0.5, 0.5, 0.099], ["Ga", "2h", 0.5, 0.5, 0.2976]], "relaxed_in": "r²SCAN", "starting_structure": "a calculated one from the Alexandria database"}, "values": {"plasma_frequency_eV": 3.1, "rms_fermi_velocity_1e5_m_per_s": 3.85, "resistivity_times_mean_free_path_1e-16_ohm_m2": 22.0, "lowest_plasma_frequency_eV": 1.73, "highest_plasma_frequency_eV": 3.59, "resistivity_times_mean_free_path_along_best_axis_1e-16_ohm_m2": 16.6, "resistivity_times_mean_free_path_along_worst_axis_1e-16_ohm_m2": 64.0}, "ground_state": {"method": "r²SCAN", "program": "dft", "energy_above_hull_meV_per_atom": 42, "magnetic_order": "none"}, "notes_on_the_results": {"notes": ["The plasma frequency is 3.59 eV in the ab plane and 1.73 along c, with a root mean square of 3.10. On their own k-mesh, these sums have 0.47 states per eV and atom at the Fermi level.", "The resistivity times λ is 16.6 × 10⁻¹⁶ Ω m² in the ab plane and 64.0 along c, with a harmonic mean of 22.0."]}, "run_times": {"this_property": ["r²SCAN single point with band energies (10 atoms, 256 k-points, bands at 56 k-points): 20 s on 4 vCPUs (AMD EPYC).", "r²SCAN single point with band energies, 6 runs (10 atoms, 256 k-points): from 10 s (bands at 128 k-points) to 23 s (bands at 720 k-points) on 16 vCPUs (AMD EPYC), summing to 85 s.", "BoltzTraP2, band interpolation and Boltzmann transport, 4 runs (10 atoms, 10 bands): from 4 s (275 irreducible k-points) to 7 s (720 irreducible k-points) on 4 vCPUs (AMD EPYC), summing to 21 s.", "Together these used 25 vCPU-minutes."]}}